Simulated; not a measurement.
{"formula": "BiSI", "space_group": "Pnma", "property": "an insulator's gap by self-consistent GW, with excitons in the screening", "method": {"name": "QSGW with the vertex, starting from the crystal as relaxed in r²SCAN+rVV10", "program": "VASP 6.6.1; our DFT code", "as_run": ["QSGW with the vertex, by VASP on top of our DFT code's G₀W₀, on the structure that r²SCAN+rVV10 relaxed in our DFT code, without spin–orbit coupling or phonons. Starting from HSE06, the levels and orbitals are iterated in both G and the screening, first plainly and then with the attraction between electrons and holes in the screening."], "by_quantity": ["band gap, least direct gap: QSGW with the vertex"], "in_general": "Quasiparticle self-consistent GW, with a vertex that adds the attraction between electrons and holes to its screening, and so removes most of plain QSGW's excess. A like method missed measured gaps by 0.3 eV on average over 101 crystals (Großmann and colleagues, 2025). Spin–orbit coupling and phonons, which both narrow gaps, are left out. Our DFT code calculates the first step and VASP the further cycles. Our own scripts extrapolate the first step in plane waves and k-points, add the cycles' change, corrected for their coarse mesh, and interpolate onto denser bands.", "caveats": ["The vertex's step is from 4 k-points, with 36 filled bands and 69 empty ones. The numerical error is about ±0.18 eV, its largest part from the vertex's bands and cycles."]}, "notes": ["QSGW with the vertex, by VASP on top of our DFT code's G₀W₀, on the structure that r²SCAN+rVV10 relaxed in our DFT code, without spin–orbit coupling or phonons. Starting from HSE06, the levels and orbitals are iterated in both G and the screening, first plainly and then with the attraction between electrons and holes in the screening.", "The attraction between electrons and holes makes the electrons screen more strongly, and that is what narrows the gap."], "values": {"band_gap_by_QSGW_with_the_vertex_in_eV": 2.78, "least_direct_gap_by_QSGW_with_the_vertex_in_eV": 2.79}, "structure": {"cell": {"a": 8.578, "b": 4.174, "c": 10.357}, "sites": [["Bi", "4c", 0.1298, 0.25, 0.1232], ["S", "4c", 0.3409, 0.25, 0.4521], ["I", "4c", 0.5094, 0.25, 0.8287]], "relaxed_in": "r²SCAN+rVV10", "starting_structure": "a measured one from the Crystallography Open Database"}, "notes_on_the_results": {"notes": ["Band gap by QSGW with the vertex: 2.78 eV, indirect, from a point near k = (0, 0, 0.41) to a point near k = (0.25, 0, 0.42). At their nearest, the two edges' k-points lie 0.18 Å⁻¹ apart. The least direct gap is 2.79 eV, at a point near k = (0.21, 0, 0.4). Other k-points, in another valley or along a flat band, lie so near an edge in energy that whether the gap is direct is too close to tell. Taken at face value, the valence band is about as high at a point near k = (0, 0.2, 0) as at a point near k = (0, 0, 0.41). Here k is in the reciprocal axes of the conventional cell.", "Between the two edge states HSE06 gives a gap of 2.47 eV, one step of GW from it gives 2.80, QSGW gives 3.00 and QSGW with the vertex gives 2.78.", "Spin–orbit coupling narrows r²SCAN's gap by 0.76 eV, which isn't included."], "on_the_method": {"uncertainty_of_the_calculation": {"band gap": "0.18 eV"}}}, "run_times": {"this_calculation": ["Our DFT code, G₀W₀@HSE06 quasiparticle energies with their ground state (12 atoms, 8 k-points, 918 bands, 100 eV screening cutoff): 93 s on 4 vCPUs (AMD EPYC).", "Our DFT code, G₀W₀@HSE06 quasiparticle energies with their ground state (12 atoms, 20 k-points, 918 bands, 100 eV screening cutoff): 50 s on 16 vCPUs (AMD EPYC).", "Our DFT code, G₀W₀@r²SCAN quasiparticle energies with their ground state, 3 runs (12 atoms, 2 k-points): from 12 s (918 bands, 100 eV screening cutoff) to 95 s (1,877 bands, 165 eV screening cutoff) on 4 vCPUs, summing to 2.5 min.", "Our DFT code, G₀W₀@r²SCAN quasiparticle energies with their ground state (12 atoms, 2 k-points, 3,622 bands, 260 eV screening cutoff): 67 s on 16 vCPUs (AMD EPYC).", "Our DFT code, r²SCAN+rVV10 single point with band energies, 2 runs (12 atoms, 36 k-points): 7 s (bands at 1 k-point) and 22 s (bands at 9 k-points) on 4 vCPUs (Intel Xeon).", "Our DFT code, r²SCAN single point, 2 runs (12 atoms): 9 s (36 k-points) and 15 s (120 k-points) on 4 vCPUs (AMD EPYC).", "Our DFT code, r²SCAN single point with band energies, 2 runs (12 atoms, 36 k-points): 9 s (bands at 67 k-points) and 10 s (bands at 49 k-points) on 16 vCPUs (AMD EPYC).", "Our DFT code, r²SCAN single point with band energies, 3 runs (12 atoms, 36 k-points): from 10 s (bands at 5 k-points) to 12 s (bands at 20 k-points) on 4 vCPUs, summing to 34 s.", "Our DFT code, r²SCAN+SOC single point with band energies (12 atoms, 36 k-points, with a search for the band edges over many further k-points): 13 s on 16 vCPUs (AMD EPYC)."]}}